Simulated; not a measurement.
{"film": "amorphous InGaZnO₄ of low density (5.53 g/cm³)", "defect": "two H in an oxygen vacancy", "method": "Plane-wave PAW DFT in VASP 6.6.1, with the potentials In_d, Ga_d_GW, Zn, O and H, at 450 eV, in a periodic amorphous cell of about 72 metal atoms, made self-consistent at the one k-point (¼, ¼, ¼). Each run begins with a rough one in PBEsol, which in a charged cell gives a BRMIX warning, as it starts from neutral atoms. Every run is a single point at a structure that r²SCAN relaxed in our DFT code, in a cell that a learned potential had quenched. A defect's structure is a minimum from a search about one site. It needn't be the lowest there, nor its charge the stable one. The cell has one defect for about 100 O, and a uniform background cancels any charge. Its O are matched to the perfect film's by the least movement, which also names any vacant site, and a distance from the defect is from the nearest of that site and its H. r²SCAN and LAK are meta-GGAs, and HSE06 is a screened hybrid. A quadrupole coupling, as NMR sees it, is C_Q = eQV_zz/h, where V_zz is the largest principal value in size of the electric field gradient at the nucleus, with the atoms at rest and no spin. η is that tensor's asymmetry, from 0 to 1, and near 1 the sign of C_Q means little. Q is 2.85783 for ²H, −25.58 for ¹⁷O, 772 for ¹¹⁵In, 107 for ⁷¹Ga and 122 for ⁶⁷Zn, in mb (Pyykkö, Mol. Phys. 116, 1328, 2018), the last good to 8%. The cores are frozen, so their polarisation is left out. The atoms described are any H, any hydroxyl's O, the nearest metal to any H on metal and, where electrons are trapped, the nearby metal or pair of metals whose spheres gain most s electrons in r²SCAN. Beside an H, those must also match the metals that hold the electrons in our DFT code. If that leaves no O or no metal, the most changed one is added, which is that within 4 Å whose 1s level the defect moves most, up or down. In, Ga and Zn count as bonded to O within 2.65, 2.35 and 2.5 Å, and to H within 2.45, 2.2 and 2.25, and H to O within 1.3.", "film's_making": "The film is modelled by 8 cubic, periodic and stoichiometric cells of 168 atoms, with no surface and no hydrogen of their own. A learned potential cooled each from a melt, at 10 K/ps from 1,900 to 700 K, in a swollen box that it then released, which left it less dense, with wider voids. r²SCAN relaxed the cells to zero pressure, though a cube keeps a shear stress of about 1 GPa, and aged them: it put a vacancy (neutral, and +2) or a proton at each O, or a hydride beside each metal atom, relaxed, undid that and relaxed again, and kept any form that was over 0.04 eV lower with no O–O or metal–metal bond. A wider search can still find lower ones. A sputtered or ALD film isn't made so, and its structure may differ.", "known_errors": "Against PySCF's r²SCAN with all electrons in 11 small molecules, the gradients at In, Ga and Zn were on average 10 to 12% too small with the usual potentials, and 2 to 4% with semicore ones, which free the next s and p shells. With either they were about 4% too small at O, and 3% too large at H. In four cells of amorphous InGaZnO₄, semicore potentials raised In's by 10%, Ga's by 9% and Zn's by 4%. No value here is corrected for that. In five defects' cells with the usual potentials, a cutoff of 600 eV or four k-points moved an element's in r²SCAN by under 1% on average. No larger cell was tried, and no second code has repeated a film.", "lab_check": "Against seven measured couplings of Zn, Ga and O in crystalline oxides and hydroxides, r²SCAN's median miss was 20%, which misses our bar of 15%, LAK's 20% and HSE06's 18%. r²SCAN's were 20 to 26% too small at three Ga, 43% at the one Zn, and up to 17% too large at three O. With semicore potentials, which we tried afterwards, its median miss was 18%. We found none at In or H, or in a film.", "series": "Quadrupole couplings: pairs of H in oxygen vacancies in amorphous InGaZnO₄ of low density (5.53 g/cm³)", "cell": {"name": "cell 3, site 116", "atoms_with_no_defect": "In24 Ga24 Zn24 O96", "side_Å": 13.13, "film's_density_g/cm³": 5.53}, "charge": "+2", "hydrogen_is": "one H on metal and a hydroxyl", "metals_about_the_vacant_site_in_the_perfect_film": "GaZn2", "atoms_within_4_Å_of_the_defect_or_described_below,_by_their_numbers_in_this_cell,_xyz_in_Å": "the vacant site: -0.55 -0.43 -0.43; H 167: 0.00 0.00 0.00; H 168: 1.98 -1.39 1.48; O 119: 2.88 -1.09 1.16; Ga 45: -0.10 -0.01 1.63; O 163: 0.43 -1.74 2.06; Zn 60: 1.07 0.84 -1.09; Zn 65: 1.52 -2.29 3.62; Ga 47: 3.08 -1.80 -0.59; Zn 54: 0.13 -2.65 -1.37; O 104: 1.55 -1.30 -1.53; O 80: 1.28 0.88 2.45; Ga 43: 4.38 -1.11 2.56; O 134: 0.44 2.58 -0.57; O 158: -1.84 0.42 1.98; Ga 35: 2.85 1.26 1.58; O 98: 3.34 -1.74 4.00; O 111: 3.31 -3.57 -0.25; O 100: -0.87 -3.60 -0.13; Zn 53: -1.01 -2.96 1.63; O 112: 4.29 0.75 2.60; O 161: 3.02 1.49 -0.27; O 78: 1.37 1.08 -3.02; O 88: 1.68 -4.26 3.64; O 114: -0.79 -2.72 -3.25; O 85: 5.58 -2.01 1.40; O 156: 4.52 -0.90 -1.29; O 136: -3.03 -2.57 1.65; Ga 41: -0.80 3.89 -0.24; O 96: 0.54 -1.70 5.17", "nuclei": [{"nucleus": "²H of atom 167", "is": "an H on metal", "neighbours_(and_how_many_O_each_metal_has)": "Ga at 1.64 Å (3 O), Zn at 1.74 Å (4 O); nearest O at 2.54 and 2.68 Å", "C_Q_MHz": {"r²SCAN": 0.077, "LAK": 0.079, "HSE06": 0.079}, "η": {"r²SCAN": 0.26, "LAK": 0.26, "HSE06": 0.27}}, {"nucleus": "²H of atom 168", "is": "a hydroxyl's H", "neighbours_(and_how_many_O_each_metal_has)": "nearest O at 1.002 and 1.70 Å; its O has Ga at 1.90 Å (4 O), Ga at 2.06 Å (5 O)", "C_Q_MHz": {"r²SCAN": 0.188, "LAK": 0.185, "HSE06": 0.188}, "η": {"r²SCAN": 0.07, "LAK": 0.08, "HSE06": 0.08}}, {"nucleus": "¹⁷O of atom 119", "is": "a hydroxyl's O", "neighbours_(and_how_many_O_each_metal_has)": "Ga at 1.90 Å (4 O), Ga at 2.06 Å (5 O); H at 1.002 Å", "from_the_defect_Å": 1.0, "in_the_perfect_film": "Ga at 1.84 Å (4 O), Ga at 1.92 Å (5 O), Ga at 1.97 Å (5 O)", "moved_from_there_Å": 0.21, "in_the_perfect_film_in_r²SCAN": {"C_Q_MHz": 4.41, "η": 0.63}, "C_Q_MHz": {"r²SCAN": 4.92, "LAK": 4.88, "HSE06": 5.01}, "η": {"r²SCAN": 0.81, "LAK": 0.92, "HSE06": 0.78}}, {"nucleus": "⁷¹Ga of atom 45", "is": "the nearest metal to an H on metal", "neighbours": "O at 1.83, 1.83 and 1.86 Å; H at 1.64 Å; nearest metal Zn at 3.09 Å", "from_the_defect_Å": 1.64, "in_the_perfect_film": "O at 1.83, 1.83, 1.85 and 1.85 Å; nearest metal Zn at 3.03 Å", "moved_from_there_Å": 0.36, "in_the_perfect_film_in_r²SCAN": {"C_Q_MHz": -7.4, "η": 0.57}, "C_Q_MHz": {"r²SCAN": -12.4, "LAK": -12.4, "HSE06": -12.9}, "η": {"r²SCAN": 0.4, "LAK": 0.4, "HSE06": 0.38}}], "other_atoms_within_4_Å": {"columns": "the atom (and its neighbours), its distance from the defect in Å, C_Q in MHz in the perfect film in r²SCAN, the same here in r²SCAN, LAK and HSE06, and η here in r²SCAN", "rows": ["O 163 (GaZn2) 1.70 4.63 3.67 3.36 3.85 0.79", "Zn 60 (4 O and 1 H, was 3 O) 1.74 52.8 27.5 28.2 28.0 0.41", "Zn 65 (4 O) 2.36 -22.9 10.9 10.9 10.9 0.45", "Ga 47 (4 O) 2.38 -11.2 11.2 11.5 12.0 0.90", "Zn 54 (4 O) 2.49 22.0 -25.7 -25.8 -27.1 0.44", "O 104 (InGaZn2, was InGaZn) 2.52 4.78 2.63 2.53 2.70 0.96", "O 80 (Ga2Zn) 2.57 4.79 5.41 5.11 5.61 0.52", "Ga 43 (5 O) 2.65 11.8 16.9 17.3 17.6 0.55", "O 134 (InGaZn) 2.68 4.46 4.65 4.25 4.90 0.74", "O 158 (InGaZn) 2.74 5.53 5.57 5.13 5.78 0.60", "Ga 35 (4 O, was 5 O) 2.80 15.8 19.4 19.7 20.0 0.04", "O 98 (GaZn3) 2.89 -1.75 -1.22 -1.20 -1.30 0.57", "O 111 (InGa2) 3.08 5.47 5.53 5.12 5.76 0.54", "O 100 (GaZn2) 3.20 5.06 5.28 4.90 5.44 0.40", "Zn 53 (4 O) 3.29 28.6 29.3 29.8 29.6 0.49", "O 112 (Ga2Zn) 3.34 4.38 4.50 4.13 4.74 0.49", "O 161 (InGa2Zn, was InGa2) 3.38 4.62 -2.62 -2.45 -2.75 0.84", "O 78 (InZn3) 3.48 1.93 1.66 1.52 1.76 0.58", "O 88 (InGaZn) 3.60 5.47 5.59 5.14 5.81 0.47", "O 114 (GaZn3) 3.64 1.78 2.00 1.84 2.09 0.61", "O 85 (InGa2) 3.65 4.27 4.47 4.23 4.65 0.49", "O 156 (InGa2) 3.79 6.09 6.25 5.87 6.47 0.32", "O 136 (InZn3) 3.88 1.42 1.86 1.81 1.91 0.47", "Ga 41 (4 O) 3.98 22.1 17.0 17.0 17.6 0.73", "O 96 (GaZn2) 3.98 -4.83 4.93 4.47 5.14 0.91"]}, "run_times": ["r²SCAN ground state, with core levels and field gradients, in VASP, 2 runs (168 to 169 atoms): 896 to 911 s each on 16 vCPUs (AMD EPYC).", "LAK ground state, with core levels and field gradients, in VASP (169 atoms): 608 s on 16 vCPUs (Intel Xeon).", "HSE06 ground state, with core levels and field gradients, in VASP (169 atoms): 3,447 s on 16 vCPUs (AMD EPYC)."]}